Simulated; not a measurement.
{"formula": "Ba2Ho(BO3)2Cl", "space_group": "P2_1/m", "property": "Raman spectrum", "method": {"name": "harmonic modes at Γ, from force constants, Born charges and Raman tensors by perturbation theory in r²SCAN, with Placzek's formula for a powder's areas at 532 nm and 300 K, off resonance", "program": "Our DFT code for the Raman tensors, 0.2.0 for the vibrations, the Born charges and the permittivity for the crystal's structure, with our own scripts for the modes, their symmetries and their areas", "known_error": "In our tests on 40 insulators, half of 110 measured Raman lines were met within 1.4%, and nine in ten within 7%; the line of largest area was the one that is measured strongest in 8 of 10 crystals (whose spectra we took from memory), and no efficiency was set against a measured one."}, "notes": ["Strongest means of largest area. Widths aren't calculated, and a narrow line may stand taller.", "Only a few kinds of bond are examined in naming a mode's motion, so it may also stretch others.", "Our tests of these vibrations against measurement had no crystal with a partly filled 4f shell in the core.", "The remaining notes are on the crystal's structure and ground state.", "Ho is calculated as trivalent, with its 4f electrons held in the core, so their moment and levels are left out. Its PAW file is pslibrary's, regenerated with an added f projector that was set by agreement with VASP.", "The gap in r²SCAN is usually too narrow, but the 4f levels that are left out, above all Pr's and Tb's, can really lie inside a wide gap, and make the real one narrower still."], "caution": "Some of these results are doubtful; see the notes after them.", "values": {"lines_allowed_by_symmetry": 36, "strongest_line_cm-1": 336, "strongest_line_percent_of_area": 11, "strongest_line_efficiency_1e-9_per_cm_per_sr": null, "total_efficiency_1e-9_per_cm_per_sr": null, "lines": [{"frequency_cm-1": 55, "symmetry": "Bg", "area_percent_of_strongest": 12, "kinetic_energy_and_motion": "Ba 78%, O 15%"}, {"frequency_cm-1": 62, "symmetry": "Ag", "area_percent_of_strongest": 20, "kinetic_energy_and_motion": "Ba 80%"}, {"frequency_cm-1": 71, "symmetry": "Ag", "area_percent_of_strongest": 3, "kinetic_energy_and_motion": "Ba 70%, Ho 15%"}, {"frequency_cm-1": 83, "symmetry": "Bg", "area_percent_of_strongest": 7, "kinetic_energy_and_motion": "Ba 88%"}, {"frequency_cm-1": 85, "symmetry": "Ag", "area_percent_of_strongest": 26, "kinetic_energy_and_motion": "Ba 59%, Cl 28%"}, {"frequency_cm-1": 99, "symmetry": "Ag", "area_percent_of_strongest": 23, "kinetic_energy_and_motion": "Ba 43%, Cl 38%"}, {"frequency_cm-1": 102, "symmetry": "Bg", "area_percent_of_strongest": 18, "kinetic_energy_and_motion": "Cl 68%, O 25%"}, {"frequency_cm-1": 110, "symmetry": "Ag", "area_percent_of_strongest": 55, "kinetic_energy_and_motion": "Ba 58%, Cl 17%"}, {"frequency_cm-1": 124, "symmetry": "Ag", "area_percent_of_strongest": 36, "kinetic_energy_and_motion": "Ho 63%, Ba 30%"}, {"frequency_cm-1": 126, "symmetry": "Bg", "area_percent_of_strongest": 23, "kinetic_energy_and_motion": "O 64%, Ba 15%"}, {"frequency_cm-1": 138, "symmetry": "Bg", "area_percent_of_strongest": "<1", "kinetic_energy_and_motion": "Ho 64%"}, {"frequency_cm-1": 154, "symmetry": "Ag", "area_percent_of_strongest": 13, "kinetic_energy_and_motion": "Ho 50%, Ba 24%, O 19%"}, {"frequency_cm-1": 166, "symmetry": "Ag", "area_percent_of_strongest": 2, "kinetic_energy_and_motion": "Cl 86%"}, {"frequency_cm-1": 169, "symmetry": "Bg", "area_percent_of_strongest": 12, "kinetic_energy_and_motion": "O 76%"}, {"frequency_cm-1": 185, "symmetry": "Ag", "area_percent_of_strongest": 28, "kinetic_energy_and_motion": "O 55%, Ho 20%, Ba 18%"}, {"frequency_cm-1": 210, "symmetry": "Ag", "area_percent_of_strongest": 84, "kinetic_energy_and_motion": "O 85%"}, {"frequency_cm-1": 225, "symmetry": "Bg", "area_percent_of_strongest": 49, "kinetic_energy_and_motion": "O 82%; turns BO₃ groups"}, {"frequency_cm-1": 247, "symmetry": "Ag", "area_percent_of_strongest": 48, "kinetic_energy_and_motion": "O 82%"}, {"frequency_cm-1": 251, "symmetry": "Bg", "area_percent_of_strongest": 2, "kinetic_energy_and_motion": "O 96%; turns BO₃ groups"}, {"frequency_cm-1": 266, "symmetry": "Ag", "area_percent_of_strongest": 8, "kinetic_energy_and_motion": "O 80%, B 16%; shifts BO₃ groups"}, {"frequency_cm-1": 266, "symmetry": "Bg", "area_percent_of_strongest": 34, "kinetic_energy_and_motion": "O 90%; turns BO₃ groups"}, {"frequency_cm-1": 326, "symmetry": "Ag", "area_percent_of_strongest": 7, "kinetic_energy_and_motion": "O 76%, B 16%; shifts BO₃ groups"}, {"frequency_cm-1": 336, "symmetry": "Bg", "area_percent_of_strongest": 100, "kinetic_energy_and_motion": "O 96%; turns BO₃ groups"}, {"frequency_cm-1": 357, "symmetry": "Ag", "area_percent_of_strongest": 50, "kinetic_energy_and_motion": "O 77%, B 19%; shifts BO₃ groups"}, {"frequency_cm-1": 584, "symmetry": "Bg", "area_percent_of_strongest": 13, "kinetic_energy_and_motion": "O 90%; bends BO₃ groups"}, {"frequency_cm-1": 594, "symmetry": "Bg", "area_percent_of_strongest": 21, "kinetic_energy_and_motion": "O 90%; bends BO₃ groups"}, {"frequency_cm-1": 596, "symmetry": "Ag", "area_percent_of_strongest": 16, "kinetic_energy_and_motion": "O 92%; bends BO₃ groups"}, {"frequency_cm-1": 647, "symmetry": "Ag", "area_percent_of_strongest": 20, "kinetic_energy_and_motion": "O 91%; bends BO₃ groups"}, {"frequency_cm-1": 747, "symmetry": "Ag", "area_percent_of_strongest": 2, "kinetic_energy_and_motion": "B 78%, O 22%; bends BO₃ groups"}, {"frequency_cm-1": 761, "symmetry": "Ag", "area_percent_of_strongest": 4, "kinetic_energy_and_motion": "B 77%, O 23%; bends BO₃ groups"}, {"frequency_cm-1": 944, "symmetry": "Ag", "area_percent_of_strongest": 13, "kinetic_energy_and_motion": "O 100%; stretches B–O symmetrically"}, {"frequency_cm-1": 968, "symmetry": "Ag", "area_percent_of_strongest": 60, "kinetic_energy_and_motion": "O 99%; stretches B–O symmetrically"}, {"frequency_cm-1": 1205, "symmetry": "Bg", "area_percent_of_strongest": 35, "kinetic_energy_and_motion": "B 73%, O 27%; stretches B–O antisymmetrically"}, {"frequency_cm-1": 1216, "symmetry": "Bg", "area_percent_of_strongest": 1, "kinetic_energy_and_motion": "B 75%, O 25%; stretches B–O antisymmetrically"}, {"frequency_cm-1": 1284, "symmetry": "Ag", "area_percent_of_strongest": 14, "kinetic_energy_and_motion": "B 73%, O 27%; stretches B–O antisymmetrically"}, {"frequency_cm-1": 1341, "symmetry": "Ag", "area_percent_of_strongest": 20, "kinetic_energy_and_motion": "B 74%, O 26%; stretches B–O antisymmetrically"}], "optical_modes_by_where_symmetry_allows_them": {"Raman": "22Ag + 14Bg", "infrared": "13Au + 20Bu"}, "mean_electronic_permittivity": 3.12}, "structure": {"cell": {"a": 6.412, "b": 5.297, "c": 11.283, "beta": 96.17}, "sites": [["Ba", "2e", 0.0915, 0.25, 0.205], ["Ba", "2e", 0.3433, 0.25, 0.5757], ["Ho", "2e", 0.3484, 0.25, 0.9138], ["B", "2e", 0.6232, 0.25, 0.2733], ["B", "2e", 0.7898, 0.25, 0.9278], ["O", "2e", 0.4761, 0.25, 0.3531], ["O", "2e", 0.9938, 0.25, 0.9075], ["O", "4f", 0.2921, 0.5272, 0.764], ["O", "4f", 0.3255, 0.5303, 0.0649], ["Cl", "2e", 0.8513, 0.25, 0.5869]], "relaxed_in": "r²SCAN", "starting_structure": "a measured one from the Crystallography Open Database"}, "ground_state": {"method": "r²SCAN", "program": "our DFT code", "energy_above_hull_meV_per_atom": 0, "magnetic_order_without_4f_moments": "none"}, "notes_on_the_results": {"notes": ["The line at 210 cm⁻¹ is 84% as strong as the strongest, so a small error could make them change places.", "In the vibration at 336 cm⁻¹, with the largest move of an atom taken as 0.1 Å, the first-order changes of length include −0.09 to +0.09 Å for Ho–O (2.24 to 2.38 Å long, and changing most at 2.28) and −0.05 to +0.05 Å for Ba–O (2.63 to 2.97 Å long, and changing most at 2.78).", "For the three strongest lines, the sites with at least 15% of the kinetic energy are: O4 (64%) and O3 (27%) in the Bg line at 336 cm⁻¹; O1 (52%) and O2 (24%) in the Ag line at 210 cm⁻¹; O4 (63%) and O2 (30%) in the Ag line at 968 cm⁻¹. An element's sites are numbered in the structure's order.", "A separate calculation of its harmonic spectrum, by frozen waves, found no imaginary mode at its own wavevectors.", "The structure was relaxed with older ones, and in this build has forces of up to 0.20 eV/Å. The vibrations, the Born charges and the permittivity have the older ones too. That build's file for Ho also holds the 4f electrons in the core, which may make the lines too weak, so their efficiencies have no value. It would give slightly different vibrations and structure, which could change the weaker lines' areas, but all the values are for the printed structure."]}, "run_times": {"this_property": ["Our DFT code, r²SCAN DFPT Γ-point phonons, permittivity and Born charges with their ground state (24 atoms, 24 k-points): 9.2 min on 16 vCPUs (AMD EPYC).", "Our DFT code, r²SCAN DFPT Raman tensors and χ⁽²⁾ with their ground state (24 atoms, 18 k-points, further k-points of its own for the field's response): 3.1 min on 16 vCPUs (Intel Xeon).", "Together these used 3.3 vCPU-hours."]}}